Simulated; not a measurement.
{"formula": "Li2BaBr4", "space_group": "I-42d", "property": "refractive index and optical absorption", "method": {"name": "r²SCAN+rVV10 by independent particles, moved to HSE06's gap, without excitons, local fields, phonons or spin–orbit coupling", "program": "dft", "known_error": "In our tests on 54 crystals with direct gaps over 1.2 eV, it missed the refractive index measured below the gap by 3% on average, while Abbe numbers were about a quarter too high, and absorption near the edge was often only half the measured."}, "notes": ["The onsets rest on HSE06's gap, which is too narrow in such halides, and leave out excitons, which lower a real edge and so take back part of that error. In our tests on five, that gap lay from 1.5 eV under the measured edge of absorption to 0.3 above it.", "The remaining notes are on the crystal's structure and ground state.", "The gap of a halide in r²SCAN+rVV10 is typically 25 to 35% too narrow, by our tests."], "caution": "Some of these results are doubtful; see the notes after them.", "values": {"refractive_index_at_long_wavelengths": 1.76, "electronic_permittivity": 3.09, "refractive_index_at_589_nm": 1.79, "birefringence_at_long_wavelengths": 0.004, "birefringence_at_589_nm": 0.005, "abbe_number": 36, "onset_of_direct_absorption_at_1_per_μm_eV": 5.87, "onset_above_band_gap_eV": 0.1, "onset_of_direct_absorption_at_10_per_μm_eV": 6.58, "direct_absorption_at_589_nm_per_μm": 0, "efficiency_of_an_ideal_solar_cell_0.5_μm_thick_by_direct_absorption_percent": 0.0}, "structure": {"cell": {"a": 10.044, "c": 8.207}, "sites": [["Li", "8d", 0.4385, 0.25, 0.125], ["Ba", "4a", 0, 0, 0], ["Br", "16e", 0.0375, 0.6926, 0.9069]], "relaxed_in": "r²SCAN+rVV10", "starting_structure": "a calculated one from the Alexandria database"}, "ground_state": {"method": "r²SCAN+rVV10", "program": "dft", "energy_above_hull_meV_per_atom": 54, "magnetic_order": "none"}, "notes_on_the_results": {"notes": ["Every transition is moved up by 0.59 eV, which makes the least direct gap 5.77 eV, as in HSE06. That is also its band gap.", "The transition across r²SCAN+rVV10's least direct gap, at Γ, is allowed: its Kane energy 2|p|²/m is 2.17 eV, as a mean over polarisations (0.00 across c and 6.5 along c). Another strong transition lies only 0.11 eV higher, and isn't counted.", "Some polarisation reaches 1 per μm at 5.79 eV, and at 5.89 eV all of them do, a spread of 0.10 eV. By axis, it is first reached at 5.89 eV across c and 5.79 eV along c.", "Up to 13 eV, the mean ε₂, smoothed by 0.1 eV, has peaks of 5.9 at 7.9 eV and 3.9 at 10.3 eV.", "Spin–orbit coupling, which is left out, narrows the least direct gap by 0.13 eV, and may move the onsets by as much."]}, "run_times": {"this_property": ["HSE06 single point with band energies (14 atoms, 3×3×3 k-mesh, bands at 4 k-points): 32 s on 16 vCPUs (Intel Xeon).", "r²SCAN+rVV10 single point with independent-particle optics (14 atoms, 45 k-points, 127 bands, k·p interpolation between the k-points): 67 s on 4 vCPUs (Intel Xeon).", "r²SCAN+rVV10 single point with independent-particle optics (14 atoms, 45 k-points, 1 k-point for the optics, 51 empty bands): 43 s on 4 vCPUs (Intel Xeon).", "Together these used 16 vCPU-minutes."]}}